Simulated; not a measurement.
{"formula": "La2Ru4Ge3P", "space_group": "P4mm", "property": "Bader charges", "method": {"name": "r²SCAN, with Bader's analysis of the density", "program": "our DFT code", "known_error": "In our tests on over 100 crystals, our DFT code's and VASP's mean charges of an element differed by 0.01 e in the median, and by about 0.3 e at most, in perchlorates, where our DFT code's match a calculation with all the electrons."}, "notes": ["Sites are numbered by element in the order of the structure's list, and are given only where an element's atoms differ by 0.05 e or more.", "A Bader charge is not an oxidation state: in a salt it's usually smaller, and in an alloy it also counts how the atoms share the space.", "Our own script averages the atoms' charges, and gives any maximum of the density on a bond between two like atoms of a non-metal or metalloid to those atoms.", "Electrons between the atoms, as in an electride, count as an atom's unless the density has a maximum there."], "values": {"mean_charges_e": {"La": 1.59, "Ru": -0.5, "Ge": -0.2, "P": -0.59}, "charges_of_unlike_sites_e": {"Ru1": -0.6, "Ru2": -0.4, "Ge1": -0.22, "Ge2": -0.22, "Ge3": -0.15}, "mean_basin_volumes_Å3": {"La": 21.0, "Ru": 18.2, "Ge": 17.2, "P": 17.2}}, "structure": {"cell": {"a": 4.239, "c": 10.224}, "sites": [["La", "1a", 0, 0, 0], ["La", "1b", 0.5, 0.5, 0.4958], ["Ru", "2c", 0.5, 0, 0.2482], ["Ru", "2c", 0.5, 0, 0.7581], ["Ge", "1a", 0, 0, 0.364], ["Ge", "1a", 0, 0, 0.6351], ["Ge", "1b", 0.5, 0.5, 0.1338], ["P", "1b", 0.5, 0.5, 0.8552]], "relaxed_in": "r²SCAN", "starting_structure": "a calculated one, made by putting other elements into a structure from the Materials Project or the Crystallography Open Database and relaxing it with the learned potential PET-OMat"}, "ground_state": {"method": "r²SCAN", "program": "our DFT code", "energy_above_hull_meV_per_atom": 3, "magnetic_order": "none"}, "run_times": {"this_property": ["Our DFT code, r²SCAN single point with Bader charges (10 atoms, 486 k-points): 49 s on 4 vCPUs (AMD EPYC)."]}}